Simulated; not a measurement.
{"formula": "CsMn4Cl9", "space_group": "I4_1/a", "property": "relaxed structure and formation energy", "method": {"name": "r²SCAN+U+rVV10 (U = 1.7 eV on Mn)", "program": "dft", "known_error": "On oxides and halides with a U in our tests, it missed measured formation enthalpies by 0.03 eV per atom and volumes by 2% on average. Its competing phases and elements may have used one too. Put on one zero, their energies agreed within 0.13 meV per atom in nine of ten, but about one magnetic run in fifty ended in another state."}, "notes": ["A learned potential took the relaxation's first steps, and DFT finished it. No distortion of lower symmetry was looked for, except any that an order of spins or orbitals brings, so the crystal may be unstable against one.", "The hull is built from a list of measured and predicted phases of these elements, in the same method. Most of those were relaxed by a learned potential and then loosely by DFT, which in a few left the potential's cell as it was.", "The energies of the metals with a U, and of O₂, F₂ and Cl₂, each have a shift that is fitted to measured formation enthalpies.", "A label such as Cl1 counts that element's sites, in the structure's order.", "The formation energy is relative to bcc Cs, Mn's fitted energy and Cl₂'s fitted energy.", "Our list of phases has no other structure of this formula, so none was compared.", "Its gap is called direct or indirect in the zone of the magnetic cell, which is twice as large as the crystal's primitive cell and folds its bands.", "In our tests on five chlorides and bromides, the gap in r²SCAN with a U was up to 1.5 eV too narrow.", "r²SCAN+U+rVV10 can choose the wrong magnetic order, or give one to a crystal that really has none."], "values": {"formation_energy_eV_per_atom": -1.76, "energy_above_hull_meV_per_atom": 0, "band_gap_eV": 4.43, "gap_is_direct": false, "least_direct_gap_eV": 4.45, "density_g_per_cm3": 3.23, "volume_Å3_per_atom": 24.69, "magnetic_order": "antiferromagnetic", "kind_of_order_is_decided_in_this_method": true, "net_moment_μB_per_formula_unit": 0.0, "dimensions_of_bonding": 3, "is_polar": false, "nearest_neighbours_Å": {"Mn–Cl": 2.46, "Cs–Cl": 3.68}, "neighbours": {"Cs": "12 Cl (4 at 3.68, 4 at 3.69 and 4 at 3.74 Å) [CsCl₁₂ cuboctahedron]", "Mn": "6 Cl at 2.46 to 2.68 Å [MnCl₆ octahedron, angles 85 to 95°]", "Cl1": "4 Mn at 2.68 Å", "Cl2": "3 Mn (1 at 2.53, 1 at 2.54 and 1 at 2.59 Å) and 1 Cs at 3.74 Å", "Cl3": "2 Mn at 2.46 and 2.47 Å (93° apart) and 2 Cs at 3.68 and 3.69 Å"}, "shortest_distances_of_other_pairs_Å": {"Mn–Mn": 3.59}, "lowest_mixture_of_other_formulas": [{"formula": "MnCl2", "space_group": "R-3m", "share_of_atoms": 0.643, "formation_energy_eV_per_atom": -1.635, "structure_is_from": "the Materials Project"}, {"formula": "CsMnCl3", "space_group": "R-3m", "share_of_atoms": 0.357, "formation_energy_eV_per_atom": -1.982, "structure_is_from": "the Materials Project"}], "energy_above_that_mixture_meV_per_atom": -1}, "measured": ["Measured: density 3.22 g/cm³ (X-ray density).", "Measured: density 3.26 g/cm³ (pycnometric)."], "structure": {"origin_choice": 2, "cell": {"a": 11.589, "c": 10.295}, "sites": [["Cs", "4a", 0, 0.25, 0.125], ["Mn", "16f", 0.1039, 0.0431, 0.6319], ["Cl", "4b", 0, 0.25, 0.625], ["Cl", "16f", 0.0971, 0.0428, 0.3808], ["Cl", "16f", 0.1022, 0.051, 0.8706]], "relaxed_in": "r²SCAN+U+rVV10 (U = 1.7 eV on Mn)", "before_relaxation": {"source": "a calculated one from the Materials Project", "space_group": "I4_1/a", "origin_choice": 2, "cell": {"a": 11.702, "c": 10.348}, "sites": [["Cs", "4a", 0, 0.25, 0.125], ["Mn", "16f", 0.1045, 0.0447, 0.6301], ["Cl", "4b", 0, 0.25, 0.625], ["Cl", "16f", 0.0948, 0.0399, 0.3801], ["Cl", "16f", 0.1062, 0.0517, 0.8671]]}}, "notes_on_the_results": {"notes": ["Through its 6 Cl, Mn shares edges with 5 Mn, and a corner with 1 Mn (Mn–Cl–Mn 177°). That count leaves out Cs.", "The relaxed crystal is itself among the listed phases, one from the Materials Project, and the Materials Project or the COD lists a sample in its space group.", "Occupations of the d shells' natural orbitals, out of 1 for each spin, with U = 1.7 eV on Mn: Mn, majority 1.00 × 4, 0.99 and minority 0.10, 0.09, 0.03, 0.02 × 2."]}, "run_times": {"relaxation_and_ground_state": ["The learned potential PET-OMat, first guess at the structure, which DFT may not use (28 atoms): 13 s on 4 vCPUs (Intel Xeon).", "r²SCAN+U+rVV10 single point, 29 runs (spin-polarised): from 8 s (28 atoms, 3×3×3 k-mesh) to 55 s (56 atoms, 32 k-points) on 16 vCPUs (AMD EPYC), summing to 12 min.", "r²SCAN+U+rVV10 single point (28 atoms, 4×4×4 k-mesh, spin-polarised): 5 s on one H100 GPU.", "r²SCAN+U+rVV10 relaxation (28 atoms, 3×3×3 k-mesh, spin-polarised, 6 steps): 5 s on one H100 GPU.", "r²SCAN+U+rVV10 single point with band energies, 3 runs (56 atoms, 32 k-points, spin-polarised): from 93 s (bands at 22 k-points) to 2.2 min (bands at 52 k-points) on 16 vCPUs (AMD EPYC), summing to 5.6 min.", "Together these used 4.8 vCPU-hours and 10 s of an H100."]}}